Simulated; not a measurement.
{"formula": "NaAc3Co2O9", "space_group": "P321", "property": "effective masses", "method": {"name": "r²SCAN+U without spin–orbit coupling or phonons, as the bare bands' conductivity masses, averaged over each edge's carriers at 300 K", "program": "The DFT code and BoltzTraP2 26.3.1"}, "notes": ["A carrier's mass is the harmonic mean over directions.", "The distance to the next band is the least at one k-point, among the states within 0.1 eV of the edge.", "The masses are averaged over magnetic domains.", "Spin–orbit coupling on its heavy atoms can change the masses markedly.", "The moments are held in their order, which a real crystal may have lost at 300 K. Another order, even of nearly the same energy, can halve or double a heavy mass.", "These masses can depend strongly on the U, and with the same U two codes differed by a quarter in one of our tests. Real carriers in such a crystal may hop as small polarons, which are left out.", "The remaining notes are on the crystal's structure and ground state.", "In our tests on oxides, the gap in r²SCAN with a U missed measured ones by 0.5 eV on average, and was about as often too wide as too narrow.", "r²SCAN+U can choose the wrong magnetic order, or give one to a crystal that really has none.", "With a U, an order of the d orbitals can distort a crystal far more than it really does."], "caution": "Some of these results are doubtful; see the notes after them.", "values": {"electron_mass_mₑ": 1.3, "electron_masses_by_direction_mₑ": {"in the ab plane": 0.89, "along c": 14}, "electron_density_of_states_mass_mₑ": 2.3, "effective_density_of_conduction_states_at_300_K_per_cm3": 8.5e+19, "distance_to_the_next_conduction_band_of_its_spin_eV": 0.45, "hole_mass_mₑ": 3.5, "hole_masses_by_direction_mₑ": {"in the ab plane": 2.6, "along c": 9.6}, "hole_density_of_states_mass_mₑ": 2.7, "effective_density_of_valence_states_at_300_K_per_cm3": 1.1e+20, "distance_to_the_next_valence_band_of_its_spin_eV": 0.05}, "structure": {"cell": {"a": 5.551, "c": 6.848}, "sites": [["Na", "1a", 0, 0, 0], ["Co", "2d", "1/3", "2/3", 0.3361], ["Ac", "1b", 0, 0, 0.5], ["Ac", "2d", "1/3", "2/3", 0.8331], ["O", "3f", 0.4941, 0, 0.5], ["O", "6g", 0.1756, 0.8175, 0.1844]], "relaxed_in": "r²SCAN+U (U = 2.3 eV on Co)", "starting_structure": "a calculated one from the Alexandria database"}, "ground_state": {"method": "r²SCAN+U", "program": "dft", "energy_above_hull_meV_per_atom": 13, "magnetic_order": "antiferromagnetic"}, "notes_on_the_results": {"notes": ["The gap of these bands, 1.27 eV, is well under HSE06's, 2.36, but HSE06 can overstate the gaps of such compounds, so either may be the nearer.", "The magnetic cell is twice as large as the crystal's primitive cell. That folds the bands, so the next band can be the same one, brought from another wavevector.", "The remaining notes are on the crystal's structure and ground state.", "The crystal's structure is within 0.1 Å of space group P-3m1.", "The crystal's relaxation began in space group P-3m1 with 15 atoms in the primitive cell, and didn't keep that symmetry."], "on_the_method": {"known_error": "We have no test on magnets or on bands as narrow as its holes', whose masses depend strongly on the functional and the U, and whose real carriers often hop as small polarons."}}, "run_times": {"this_property": ["r²SCAN+U single point with band energies, 5 runs (30 atoms, 120 k-points, spin-polarised): from 76 s (bands at 43 k-points) to 13 min (bands at 320 k-points) on 16 vCPUs, summing to 39 min.", "BoltzTraP2, band interpolation and Boltzmann transport (30 atoms, 30 bands, 556 irreducible k-points): 10 s on 4 vCPUs (Intel Xeon).", "Together these used 10 vCPU-hours."]}}